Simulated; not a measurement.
{"formula": "PbErCuSe3", "space_group": "Pnma", "property": "Bader charges", "method": {"name": "r²SCAN, with Bader's analysis of the density", "program": "our DFT code", "known_error": "In our tests on ten compounds of lanthanides with 4f in the core, our DFT code's charge on the lanthanide was 0.03 to 0.08 e higher than VASP's, and no other element's differed by more."}, "notes": ["A Bader charge is not an oxidation state: in a salt it's usually smaller, and in an alloy it also counts how the atoms share the space.", "Our own script averages the atoms' charges, and gives any maximum of the density on a bond between two like atoms of a non-metal or metalloid to those atoms.", "The values leave out spin–orbit coupling.", "The remaining notes are on the crystal's structure and ground state.", "Er is calculated as trivalent, with its 4f electrons held in the core, so their moment and levels are left out. Its PAW file is pslibrary's, regenerated with an added f projector that was set by agreement with VASP.", "r²SCAN puts Cu's and Ag's filled d levels too high, so such a compound's gap is typically 0.6 to 1.1 eV too narrow, and can close.", "With spin–orbit coupling a gap in r²SCAN is usually too narrow, so it needn't be nearer the real one than the gap without.", "The ground state's values with spin–orbit coupling are our DFT code's without it, plus the changes that VASP finds in r²SCAN, since our DFT code can't add it with our PAW files that hold 4f electrons in the core."], "caution": "The crystal's structure or ground state is in some doubt; see the notes after the results.", "values": {"mean_charges_e": {"Pb": 1.07, "Er": 1.87, "Cu": 0.3, "Se": -1.08}, "mean_basin_volumes_Å3": {"Pb": 24.7, "Er": 15.3, "Cu": 14.1, "Se": 29.9}}, "structure": {"cell": {"a": 10.526, "b": 4.032, "c": 13.541}, "sites": [["Pb", "4c", 0.2242, 0.25, 0.0042], ["Er", "4c", 0.4803, 0.25, 0.2436], ["Cu", "4c", 0.2633, 0.25, 0.721], ["Se", "4c", 0.0854, 0.25, 0.6078], ["Se", "4c", 0.2338, 0.25, 0.3288], ["Se", "4c", 0.4537, 0.25, 0.6159]], "relaxed_in": "r²SCAN", "starting_structure": "a calculated one from the Materials Project"}, "ground_state": {"method": "r²SCAN", "program": "our DFT code", "energy_above_hull_meV_per_atom": 0, "magnetic_order_without_4f_moments": "none"}, "notes_on_the_results": {"notes": ["The remaining notes are on the crystal's structure and ground state.", "The ground state's band edges weren't searched for again with spin–orbit coupling, so its gap with that may be too wide."]}, "run_times": {"this_property": ["Our DFT code, r²SCAN single point with Bader charges (24 atoms, 72 k-points): 28 s on 16 vCPUs (AMD EPYC)."]}}